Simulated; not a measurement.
{"formula": "YPt2In", "space_group": "P6_3/mmc", "property": "electron–phonon coupling and superconductivity", "method": {"name": "Harmonic phonons and their coupling to the electrons by linear response in PBEsol, with spin–orbit coupling, and then the isotropic Eliashberg equations, with an assumed μ* of 0.13, the conventional value (arXiv:cond-mat/9604124), which we take at the phonons' root mean square energy", "program": "dft", "known_error": "In our tests on 11 heavy superconductors it gave 0.4 to 3.4 times the measured transition temperatures, and typically 0.8 times."}, "notes": ["The mesh of phonons stands for a supercell 14 Å wide. The electrons' smearing of 0.4 eV, with which the phonons were calculated, can hide a weak charge-density wave. For the sums over the Fermi surface, the phonons and their coupling were interpolated onto a much denser mesh.", "Our own script gets the gap at 0 K, which is Δ and not 2Δ, from the isotropic transition by Mitrović's fit, the coherence length from that gap, and the penetration depth from λ and the plasma energy, as means over directions for a crystal without defects.", "It's in PBEsol since the DFT code's linear response in r²SCAN doesn't take spin–orbit coupling."], "caution": "Some of these results are doubtful; see the notes after them.", "values": {"electron_phonon_coupling_lambda": 0.43, "lambda_by_the_element_that_moves": {"Y": 0.08, "Pt": 0.25, "In": 0.1}, "three_lowest_branches_share_of_lambda_percent": 21, "most_strongly_coupled_share_of_the_zone_that_gives_half_of_lambda_percent": 44, "superconducting_temperature_K": 0.32, "superconducting_temperature_at_other_mu_star_K": {"0.10": 0.68, "0.16": 0.12}, "superconducting_temperature_anisotropic_K": 0.35, "superconducting_temperature_by_mcmillans_formula_K": 0.37, "superconducting_temperature_by_allen_and_dynes_formula_K": 0.38, "superconducting_gap_meV": 0.049, "london_penetration_depth_nm": 54, "coherence_length_nm": 1400, "sommerfeld_coefficient_with_phonon_enhancement_mJ_per_K2_per_mol_of_formula_units": 8.6, "states_of_both_spins_at_fermi_level_per_eV_per_atom": 0.64, "plasma_energy_eV": 4.4, "root_mean_square_fermi_speed_1e6_m_per_s": 0.47, "coupling_weighted_logarithmic_mean_phonon_energy_meV": 11, "coupling_weighted_root_mean_square_phonon_energy_meV": 13, "lambda_times_mean_square_phonon_energy_meV2": 68, "phonon_energy_below_which_half_of_lambda_lies_meV": 11, "highest_phonon_energy_meV": 24}, "structure": {"cell": {"a": 4.548, "c": 9.015}, "sites": [["Y", "2c", "1/3", "2/3", 0.25], ["Pt", "4f", "1/3", "2/3", 0.591], ["In", "2a", 0, 0, 0]], "relaxed_in": "r²SCAN", "starting_structure": "a calculated one from the Materials Project"}, "ground_state": {"method": "r²SCAN", "program": "dft", "energy_above_hull_meV_per_atom": 0, "magnetic_order": "none"}, "notes_on_the_results": {"notes": ["The values aren't for the structure given, but for the one to which it relaxes again in PBEsol without spin–orbit coupling, where its volume is 2.3% smaller.", "The density of states is averaged over much less than 0.1 eV, and a mean over that range differs from it.", "The anisotropic transition temperature is from equations that let the gap vary over the Fermi surface, and follow the density of states away from the Fermi level. At a quarter of that temperature, the middle 90% of the states at the Fermi level have gaps of 0.037 to 0.063 meV, a spread of 49% of their mean. With a transition under 1 K, that spread is unsure, and isn't among the values.", "With an eighth of the points on the mesh for the Fermi surface, λ comes out 4% lower, and the transition within 0.1 K. The full mesh's density of states is within 3% of the converged one. The phonons' own mesh wasn't refined. At q = (0.5, 0, 0) and q = (0.5, 0, 0.5) in the reciprocal axes of the cell that is given, where a distortion would double the primitive cell, the phonons are merely interpolated, so an instability there could be missed."]}, "run_times": {"this_property": ["PBEsol single point, 2 runs (8 atoms): 5 s (75 k-points) and 8 s (726 k-points) on 4 vCPUs (AMD EPYC).", "PBEsol relaxation (8 atoms, 256 k-points, 5 steps): 12 s on 4 vCPUs (AMD EPYC).", "PBEsol+SOC DFPT electron–phonon coupling with its ground state, Boltzmann resistivity and Eliashberg equations (8 atoms, 144 k-points, 18-point q-mesh, 3,888-point fine k- and q-mesh): 1.8 h on 60 vCPUs (AMD EPYC).", "Together these used 108 vCPU-hours."]}}